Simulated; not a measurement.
{"series": "Guests put into the same voids of amorphous W₅₀Si₂₀N₃₀, in which only the guest changes", "guest": "Au", "host": "amorphous W₅₀Si₂₀N₃₀", "what": "One extra Au atom, put in turn into each cell's roomiest void and the roomiest that lies 4.5 Å or more from that, and the lowest way that was found out of the place in which it comes to rest. That can be the site of a host atom, which it has pushed away. These are single hops, often uphill or with neighbours moving too, and not a path across the film.", "method": "Plane-wave PAW DFT in our DFT code, in neutral cells at the host's own lattice, with a Gaussian smearing of 0.1 eV and no vibrational terms. r²SCAN relaxed the atoms to about 0.025 eV/Å, and ran climbing-image elastic bands to 0.06, at the one k-point (¼, ¼, ¼) and without the program's default test that a top has only one unstable direction. Its energies are single points with a search for lower electronic states, on a shifted 2×2×2 mesh, with a smooth cutoff centred on 510 eV, and are extrapolated to no smearing. PBEsol and RPBE have the same structures, scaled to the host's volume in that functional, with no relaxation or search of their own, so a very low barrier can come out negative. They start from r²SCAN's state, or for a foreign guest from V to Ni afresh, with a moment on it.", "search": "The learned potential PET-MAD-S 1.6 let the guest fall, up to six times, to any lower state that it found within 2 Å or behind a barrier under 0.3 eV. It then pulled it in up to 16 directions until it rested in a well 2 Å or more away, and relaxed up to six of those paths. r²SCAN ran up to four of the lowest. From r²SCAN's start, another learned potential then made bands to up to 32 points around the guest, and r²SCAN ran up to three of the lowest. Where r²SCAN met a lower start, both searches proposed again from there, for up to six rounds in all. r²SCAN's lowest band from the last start that moves the guest 1.8 Å or more is given, with any that ends in a well preferred. In 1 of the voids a like guest's result pointed to a much lower path or site, so its path, or its whole structure with this guest in its place, was tried too, with more rounds from any lower start. ", "definitions": "The solution energy is the cell's with the guest, less the host's and that of an atom of the guest's element. Where the host relaxed to a lower state once the guest was taken out, that state is the reference (host_settled_by_eV). The barrier is the path's top over its start, and the top over the element is the sum of those two. Any settling of the glass along the path counts in its top and end. Where the guest's resting place includes the chief moves of a still lower state, which the same cell reached once a guest was taken out in another run, that one is the reference (host_settled_in_another_run_by_eV). An element's reference is its crystal, relaxed in each functional: face-centred cubic Au. A rate is (kT/h) exp(−barrier/kT), with that prefactor assumed, for a guest that is already at the start. It ignores the hop back, and so is no rate of diffusion. Neighbours lie within 0.45 Å of the sum of the two covalent radii. Charges and volumes are Bader's, and are null where the program warned of unstable basins at or beside the guest, and for Be, whose charges proved erratic. Moments are Hirshfeld's, and in a host that is otherwise no magnet a small one on the cell alone may be an artefact. atoms_near lists those within 3.6 Å of the guest, by their x, y and z from it in Å. band is at the one k-point, and gives each image's distance of the guest from its start in Å, and its energy in eV. Of the other bands, an unfinished one was usually stopped as too high, so its top is no saddle, and one to no well ends under 0.05 eV below its top. band's_warnings are the program's own codes. estimated_change_at_a_relaxed_volume_eV comes from the pressures and the bulk modulus, and isn't included in any value.", "lab_check": "This missed its check. It rests on three loose measurements of Cu's activation energy, with a mark of 25% on average. The last probably includes the energy of solution, and our mean top over the element is 58% under it. We found no value that we could use for amorphous Ta–N, Ta–Si–N, Ti–Si–N, W–N or a carbide. In 32 scored cases in metallic glasses the same barrier was on average 53% off, and too low in all. So these single hops' barriers and rates shouldn't be taken for those of long-range diffusion. No solution energy was checked.", "known_errors": "Sites differ, so in nitrides and carbides a case's mean solution energy has a standard error of about 0.24 eV (34% of its typical size), and its mean barrier one of 0.23 eV (18%). In other hosts those are 0.16 eV (26%) and 0.18 eV (16%). A missed path leaves a barrier too high, and a missed site leaves a solution energy too high and usually its barrier too low. A settling of the glass that no run exposed counts as binding, and leaves a solution energy too low. The later rounds of the search lowered the first round's top by over 0.1 eV in 161 of 791 voids. In 5% of hops the motion across the top is chiefly the host's, so the barrier of the guest's own step may differ. In 15 cases, a search twice as hard from another seed moved 90 solution energies by a mean of 0.24 eV (31% of their mean size): 22 down and 14 up by over 0.1 eV, and at worst by 2.0. It moved 88 barriers by a mean of 0.29 eV (22% of their mean size): 22 down and 24 up by over 0.1 eV, and at worst by 2.5. It moved those 15 cases' mean barriers by a mean of 0.16 eV (12% of their mean size). Going from the one k-point to the mesh moved 1309 barriers of voids and vacancies by a mean of 0.05 eV (5% of their mean size), and a 3×3×3 mesh then moved 16 voids' barriers by a mean of 0.02 eV (1% of their mean size). VASP's r²SCAN, on the same structures, differed from 23 barriers by a mean of 0.005 eV (0.5% of their mean size). The test of a top's order left 13 voids' barriers unchanged, 12 of them in metallic glasses. Three more, in trial cells of nitrides, gave no comparison, as the repeat found a lower start. No larger cell was tried.", "note": "These cells have only 0.4 to 0.9 N beside each Si, against 2.2 to 3.2 in our W–Si–N glasses with more N. So fast a quench may leave too few Si–N bonds, and the effect on these values is untested.", "the_host": {"cells": "3 periodic cells with no surface, chosen from four or five for a low energy and no strong Bragg peak, though so small a cell can be partly ordered or demixed. Learned potentials quenched them from the melt (NEP89, under 1 GPa, at about 8 and 30 K/ps; PET-MAD-S 1.6 at about 200 K/ps), with springs to keep hot anions from pairing. The learned PET-MAD-S 1.6 annealed each briefly and kept whichever of 340 or more local disturbances, swaps of unlike atoms among them, lowered it, and r²SCAN relaxed it to about zero stress. Such a glass can still settle further, and a deposited film can be more porous, less pure or crystalline.", "atoms_in_a_cell": {"N": 33, "Si": 22, "W": 55}, "in_r²SCAN_without_spin": {"density_g_cm3": 13.04, "one_cell's_rough_bulk_modulus_GPa": 250, "states_at_the_Fermi_level_per_eV_and_atom": 0.35, "mean_Bader_charges_e": {"N": -1.6, "Si": 0.22, "W": 0.87}}}, "over_the_voids": {"solution_energy_eV": {"count": 6, "mean": {"PBEsol": 0.81, "RPBE": 1.07}, "r²SCAN's_range": [0.21], "r²SCAN's_standard_error": 0.22, "methods'_agreement_beyond_0.05_eV": {"on_each_member's_sign": {"agree": 5, "disagree": 1}, "on_each_pair's_order": {"agree": 10, "disagree": 3, "too_close_to_tell": 2}}}, "barrier_eV": {"count": 6, "mean": {"r²SCAN": 1.95, "PBEsol": 1.95, "RPBE": 1.77}, "r²SCAN's_range": [1.27], "r²SCAN's_standard_error": 0.3, "methods'_agreement_beyond_0.05_eV": {"on_each_member's_sign": {"agree": 6, "disagree": 0}, "on_each_pair's_order": {"agree": 14, "disagree": 0, "too_close_to_tell": 1}}}, "top_over_the_element_eV": {"count": 6, "mean": {"r²SCAN": 2.93, "PBEsol": 2.76, "RPBE": 2.84}, "r²SCAN's_range": [2.01], "r²SCAN's_standard_error": 0.39, "methods'_agreement_beyond_0.05_eV": {"on_each_member's_sign": {"agree": 6, "disagree": 0}, "on_each_pair's_order": {"agree": 14, "disagree": 1}}}}, "voids": [{"cell": 1, "barrier_eV": {"PBEsol": 1.54, "RPBE": 1.41}, "end_over_start_eV": {"PBEsol": 0.36, "RPBE": 0.15}, "log10_of_the_hop's_rate_per_s": {"100 °C": {"r²SCAN": -6.5, "PBEsol": -7.8, "RPBE": -6.1, "spread": 1.7}, "400 °C": {"r²SCAN": 2.4, "PBEsol": 1.7, "RPBE": 2.6, "spread": 0.9}}, "in_r²SCAN": {"start's_distance_from_the_void_Å": 0.8, "at_the_start": {"neighbours": {"Si": {"count": 3, "shortest_Å": 2.45, "mean_Å": 2.54}, "W": {"count": 7, "shortest_Å": 2.74, "mean_Å": 2.97}}, "charge_e": -0.85, "volume_Å³": 19.3, "moment_μB": 0.0, "atoms_near": "Si -1.99 1.23 -0.70; Si 0.91 1.82 1.42; Si 1.32 0.93 -2.16; W -0.97 -2.55 -0.20; W -1.62 -0.60 -2.22; W 2.70 0.94 -0.08; N 1.38 -1.11 2.28; W -0.54 -0.47 2.80; N 0.99 -2.53 -1.01; W -1.54 1.84 1.72; W 1.86 -2.40 0.78; N 3.16 -0.98 0.09; W 0.83 3.18 -0.80; W -3.32 -0.90 0.57"}, "host_atoms_displaced_over_1_Å_at_the_start": {"Si": 1, "W": 1}, "rise_in_the_cell's_pressure_on_insertion_GPa": 2.53, "estimated_change_at_a_relaxed_volume_eV": {"solution_energy": -0.1, "barrier": -0.05}, "at_the_top": {"neighbours": {"Si": {"count": 3, "shortest_Å": 2.3, "mean_Å": 2.37}, "W": {"count": 6, "shortest_Å": 2.77, "mean_Å": 2.87}}, "charge_e": -1.47, "volume_Å³": 21.3, "moment_μB": 0.0, "atoms_near": "Si -2.24 -0.49 0.20; Si 1.39 -0.56 -1.84; Si 0.97 1.00 1.99; W 1.11 2.53 -0.08; W -1.38 -1.48 -1.92; W 2.75 0.07 0.45; W -0.90 1.08 -2.56; W -1.49 0.97 2.36; W -1.64 2.48 -0.35; N -0.06 2.85 -1.78; N 0.96 -3.31 -0.07; W -1.10 -3.36 0.49"}, "moving_most_across_the_top": "Si, 2.3 Å from the guest", "at_the_end": {"neighbours": {"Si": {"count": 1, "shortest_Å": 2.44, "mean_Å": 2.44}, "W": {"count": 8, "shortest_Å": 2.57, "mean_Å": 2.75}}, "charge_e": -1.15, "volume_Å³": 18.9, "moment_μB": 0.0}, "jump_Å": 2.87, "neighbours_left_behind": 6, "other_atoms_that_moved_over_1_Å": ["Si 1.8", "N 1.5", "W 1.2"], "band": [[0.0, 0.0], [0.4, 0.85], [1.1, 1.56], [1.4, 1.26], [1.6, 0.69], [1.7, 0.89], [2.1, 1.11], [2.6, 0.76], [2.8, 1.0], [2.9, 0.51], [2.9, 0.36]], "other_bands'_tops_eV": ["3.21 (unfinished)", "3.22 (unfinished)", "3.59 (unfinished)"], "moved_with_spin": false, "rise_in_the_cell's_pressure_from_start_to_top_GPa": 0.55}}, {"cell": 1, "solution_energy_eV": {"r²SCAN": 0.75, "PBEsol": 1.02, "RPBE": 0.82}, "barrier_eV": {"r²SCAN": 1.27, "PBEsol": 1.02, "RPBE": 0.98}, "top_over_the_element_eV": {"r²SCAN": 2.02, "PBEsol": 2.04, "RPBE": 1.8}, "end_over_start_eV": {"r²SCAN": 1.13, "PBEsol": 0.88, "RPBE": 0.82}, "log10_of_the_hop's_rate_per_s": {"100 °C": {"r²SCAN": -4.3, "PBEsol": -0.9, "RPBE": -0.3, "spread": 4.0}, "400 °C": {"r²SCAN": 3.6, "PBEsol": 5.5, "RPBE": 5.8, "spread": 2.2}}, "host_settled_in_another_run_by_eV": {"r²SCAN": 1.07}, "in_r²SCAN": {"start's_distance_from_the_void_Å": 0.4, "at_the_start": {"neighbours": {"N": {"count": 1, "shortest_Å": 2.42, "mean_Å": 2.42}, "Si": {"count": 2, "shortest_Å": 2.67, "mean_Å": 2.71}, "W": {"count": 6, "shortest_Å": 2.59, "mean_Å": 2.96}}, "charge_e": -0.61, "volume_Å³": 21.0, "moment_μB": 0.0}, "host_atoms_displaced_over_1_Å_at_the_start": {"N": 4, "Si": 3, "W": 1}, "rise_in_the_cell's_pressure_on_insertion_GPa": 3.85, "estimated_change_at_a_relaxed_volume_eV": {"solution_energy": -0.25, "barrier": -0.2}, "at_the_top": {"neighbours": {"Si": {"count": 2, "shortest_Å": 2.38, "mean_Å": 2.57}, "W": {"count": 4, "shortest_Å": 2.69, "mean_Å": 2.82}}, "charge_e": -0.74, "volume_Å³": 22.5, "moment_μB": 0.0}, "moving_most_across_the_top": "N, 5.1 Å from the guest", "at_the_end": {"neighbours": {"Si": {"count": 2, "shortest_Å": 2.39, "mean_Å": 2.56}, "W": {"count": 4, "shortest_Å": 2.68, "mean_Å": 2.78}}, "charge_e": -0.77, "volume_Å³": 22.3, "moment_μB": 0.0}, "jump_Å": 2.38, "neighbours_left_behind": 6, "other_atoms_that_moved_over_1_Å": ["Si 2.2", "N 1.2"], "band": [[0.0, 0.0], [0.1, 0.85], [0.2, 0.75], [0.3, 1.12], [0.3, 1.02], [0.4, 0.94], [0.9, 0.95], [1.7, 1.11], [2.0, 1.37], [2.3], [2.4, 1.3]], "other_bands'_tops_eV": ["1.64", "1.80"], "moved_with_spin": false, "rise_in_the_cell's_pressure_from_start_to_top_GPa": 1.28}}, {"cell": 2, "solution_energy_eV": {"r²SCAN": 0.21, "PBEsol": -0.11, "RPBE": 0.26}, "barrier_eV": {"r²SCAN": 1.81, "PBEsol": 1.96, "RPBE": 1.65}, "top_over_the_element_eV": {"r²SCAN": 2.01, "PBEsol": 1.85, "RPBE": 1.9}, "end_over_start_eV": {"r²SCAN": 0.6, "PBEsol": 0.73, "RPBE": 0.56}, "log10_of_the_hop's_rate_per_s": {"100 °C": {"r²SCAN": -11.5, "PBEsol": -13.6, "RPBE": -9.3, "spread": 4.3}, "400 °C": {"r²SCAN": -0.4, "PBEsol": -1.6, "RPBE": 0.8, "spread": 2.4}}, "in_r²SCAN": {"start's_distance_from_the_void_Å": 1.1, "at_the_start": {"neighbours": {"Si": {"count": 3, "shortest_Å": 2.49, "mean_Å": 2.56}, "W": {"count": 7, "shortest_Å": 2.69, "mean_Å": 3.03}}, "charge_e": -0.82, "volume_Å³": 19.9, "moment_μB": 0.0}, "host_atoms_displaced_over_1_Å_at_the_start": {}, "rise_in_the_cell's_pressure_on_insertion_GPa": 1.28, "estimated_change_at_a_relaxed_volume_eV": {"solution_energy": -0.03, "barrier": -0.14}, "at_the_top": {"neighbours": {"Si": {"count": 2, "shortest_Å": 2.29, "mean_Å": 2.31}, "W": {"count": 6, "shortest_Å": 2.58, "mean_Å": 2.97}}, "charge_e": -1.04, "volume_Å³": 22.4, "moment_μB": 0.0, "atoms_near": "Si 1.86 -0.07 1.34; Si -1.47 1.79 -0.20; W -0.58 -2.25 -1.11; W -0.27 2.29 1.92; W -1.65 -2.19 1.32; W 1.45 -2.56 0.81; W -2.92 -0.17 -0.89; W 2.26 2.08 0.37; Si -2.61 0.82 1.55; N 1.47 -2.47 -1.33; N -2.02 -0.56 2.43; N 2.85 1.30 -1.32"}, "moving_most_across_the_top": "Si, 2.3 Å from the guest", "at_the_end": {"neighbours": {"Si": {"count": 2, "shortest_Å": 2.34, "mean_Å": 2.37}, "W": {"count": 6, "shortest_Å": 2.69, "mean_Å": 2.85}}, "charge_e": -1.13, "volume_Å³": 21.3, "moment_μB": 0.0}, "jump_Å": 2.56, "neighbours_left_behind": 6, "other_atoms_that_moved_over_1_Å": ["Si 2.2", "Si 1.8"], "band": [[0.0, 0.0], [0.1, 0.04], [0.3, 0.27], [0.7, 0.64], [1.2, 1.28], [1.5, 1.59], [1.8, 1.77], [2.0, 1.52], [2.2, 0.95], [2.4, 0.66], [2.6, 0.56]], "other_bands'_tops_eV": ["2.42 (unfinished)", "2.53 (unfinished)", "2.26 (unfinished)"], "moved_with_spin": false, "rise_in_the_cell's_pressure_from_start_to_top_GPa": 1.79}}, {"cell": 2, "took_the_site_of_a_host_atom": "Si", "solution_energy_eV": {"r²SCAN": 1.1, "PBEsol": 0.71, "RPBE": 1.16}, "barrier_eV": {"r²SCAN": 1.51, "PBEsol": 1.53, "RPBE": 1.36}, "top_over_the_element_eV": {"r²SCAN": 2.61, "PBEsol": 2.24, "RPBE": 2.52}, "end_over_start_eV": {"r²SCAN": 1.14, "PBEsol": 1.14, "RPBE": 1.17}, "log10_of_the_hop's_rate_per_s": {"100 °C": {"r²SCAN": -7.5, "PBEsol": -7.8, "RPBE": -5.4, "spread": 2.4}, "400 °C": {"r²SCAN": 1.8, "PBEsol": 1.7, "RPBE": 3.0, "spread": 1.3}}, "in_r²SCAN": {"start's_distance_from_the_void_Å": 2.2, "at_the_start": {"neighbours": {"Si": {"count": 1, "shortest_Å": 2.64, "mean_Å": 2.64}, "W": {"count": 6, "shortest_Å": 2.59, "mean_Å": 2.84}}, "charge_e": -0.59, "volume_Å³": 20.3, "moment_μB": 0.0}, "host_atoms_displaced_over_1_Å_at_the_start": {"N": 2, "Si": 1, "W": 1}, "rise_in_the_cell's_pressure_on_insertion_GPa": 1.76, "estimated_change_at_a_relaxed_volume_eV": {"solution_energy": -0.06, "barrier": -0.04}, "at_the_top": {"neighbours": {"Si": {"count": 1, "shortest_Å": 2.76, "mean_Å": 2.76}, "W": {"count": 5, "shortest_Å": 2.57, "mean_Å": 2.7}}, "charge_e": -0.62, "volume_Å³": 20.4, "moment_μB": 0.0, "atoms_near": "W -1.53 0.06 -2.06; W 1.72 0.41 -1.89; W 0.66 -0.80 2.39; N -2.57 0.53 -0.31; N -1.13 0.13 2.46; W 2.13 1.47 0.85; Si 2.25 -1.53 0.46; W 0.44 2.80 -1.09; N -0.51 -2.45 1.94; Si 0.32 -1.24 -3.15; N -1.07 3.25 0.00; W -1.53 -2.49 -1.86; W -2.83 1.15 1.85"}, "moving_most_across_the_top": "the guest", "at_the_end": {"neighbours": {"N": {"count": 1, "shortest_Å": 2.48, "mean_Å": 2.48}, "W": {"count": 7, "shortest_Å": 2.62, "mean_Å": 2.77}}, "charge_e": -0.75, "volume_Å³": 19.9, "moment_μB": 0.0}, "jump_Å": 2.56, "neighbours_left_behind": 3, "other_atoms_that_moved_over_1_Å": ["N 2.2"], "band": [[0.0, 0.0], [0.1, 0.19], [0.1, 0.84], [0.2, 0.76], [0.0, 1.27], [0.3, 1.25], [1.1, 1.47], [1.9, 1.16], [2.2, 1.16], [2.4, 1.16], [2.6, 1.12]], "other_bands'_tops_eV": ["1.48", "1.86 (unfinished)", "2.74 (unfinished)"], "moved_with_spin": false, "rise_in_the_cell's_pressure_from_start_to_top_GPa": 0.49}}, {"cell": 3, "took_the_site_of_a_host_atom": "Si", "solution_energy_eV": {"PBEsol": 1.41, "RPBE": 1.94}, "barrier_eV": {"PBEsol": 3.17, "RPBE": 2.69}, "top_over_the_element_eV": {"PBEsol": 4.57, "RPBE": 4.63}, "end_over_start_eV": {"PBEsol": 3.12, "RPBE": 2.6}, "log10_of_the_hop's_rate_per_s": {"100 °C": {"r²SCAN": -28.4, "PBEsol": -29.9, "RPBE": -23.4, "spread": 6.5}, "400 °C": {"r²SCAN": -9.7, "PBEsol": -10.6, "RPBE": -7.0, "spread": 3.6}}, "in_r²SCAN": {"start's_distance_from_the_void_Å": 1.9, "at_the_start": {"neighbours": {"Si": {"count": 1, "shortest_Å": 2.68, "mean_Å": 2.68}, "W": {"count": 8, "shortest_Å": 2.66, "mean_Å": 2.85}}, "charge_e": -1.01, "volume_Å³": 20.4, "moment_μB": 0.0}, "host_atoms_displaced_over_1_Å_at_the_start": {"Si": 2}, "rise_in_the_cell's_pressure_on_insertion_GPa": 1.75, "estimated_change_at_a_relaxed_volume_eV": {"solution_energy": -0.07, "barrier": -0.46}, "at_the_top": {"neighbours": {"Si": {"count": 2, "shortest_Å": 2.36, "mean_Å": 2.59}, "W": {"count": 7, "shortest_Å": 2.61, "mean_Å": 2.88}}, "charge_e": -1.17, "volume_Å³": 21.4, "moment_μB": 0.0}, "moving_most_across_the_top": "W, 3.0 Å from the guest", "at_the_end": {"neighbours": {"Si": {"count": 2, "shortest_Å": 2.39, "mean_Å": 2.51}, "W": {"count": 7, "shortest_Å": 2.61, "mean_Å": 2.92}}, "charge_e": -1.12, "volume_Å³": 21.6, "moment_μB": 0.0}, "jump_Å": 2.59, "neighbours_left_behind": 4, "other_atoms_that_moved_over_1_Å": ["W 1.7", "W 1.1"], "band": [[0.0, 0.0], [0.1, 0.23], [0.2, 0.33], [0.3, 0.5], [0.4, 0.78], [0.8, 1.65], [1.4, 2.58], [1.9, 2.81], [2.2, 2.97], [2.5, 3.0], [2.6, 2.86]], "other_bands'_tops_eV": ["3.40 (unfinished)", "3.46 (unfinished)", "3.98 (unfinished)", "4.02 (unfinished)", "4.06 (unfinished)"], "moved_with_spin": false, "rise_in_the_cell's_pressure_from_start_to_top_GPa": 3.51}}, {"cell": 3, "took_the_site_of_a_host_atom": "W", "solution_energy_eV": {"r²SCAN": 0.65, "PBEsol": 0.86, "RPBE": 0.78}, "barrier_eV": {"r²SCAN": 2.65, "PBEsol": 2.5, "RPBE": 2.55}, "top_over_the_element_eV": {"r²SCAN": 3.3, "PBEsol": 3.37, "RPBE": 3.33}, "end_over_start_eV": {"r²SCAN": 1.1, "PBEsol": 0.63, "RPBE": 1.03}, "log10_of_the_hop's_rate_per_s": {"100 °C": {"r²SCAN": -22.9, "PBEsol": -20.9, "RPBE": -21.6, "spread": 2.0}, "400 °C": {"r²SCAN": -6.7, "PBEsol": -5.6, "RPBE": -6.0, "spread": 1.1}}, "in_r²SCAN": {"start's_distance_from_the_void_Å": 2.6, "at_the_start": {"neighbours": {"Si": {"count": 1, "shortest_Å": 2.53, "mean_Å": 2.53}, "W": {"count": 9, "shortest_Å": 2.57, "mean_Å": 2.88}}, "charge_e": -1.04, "volume_Å³": 20.1, "moment_μB": 0.0, "atoms_near": "Si -2.43 0.08 -0.69; W -0.92 -2.33 0.59; W 1.15 2.45 -0.06; W 2.30 -0.20 1.40; W -1.66 2.27 0.36; W -0.74 1.78 -2.12; W 2.04 -1.91 -0.72; N 1.24 1.73 -1.97; W 0.43 1.63 2.40; W -0.38 -1.98 -2.22; N -2.09 -1.32 1.95; N 1.45 -1.29 -2.58; W -2.33 0.57 2.44"}, "host_atoms_displaced_over_1_Å_at_the_start": {"N": 2, "W": 3}, "rise_in_the_cell's_pressure_on_insertion_GPa": 3.73, "estimated_change_at_a_relaxed_volume_eV": {"solution_energy": -0.28, "barrier": 0.0}, "at_the_top": {"neighbours": {"Si": {"count": 1, "shortest_Å": 2.68, "mean_Å": 2.68}, "W": {"count": 11, "shortest_Å": 2.67, "mean_Å": 2.98}}, "charge_e": -0.94, "volume_Å³": 20.3, "moment_μB": 0.0}, "moving_most_across_the_top": "W, 3.3 Å from the guest", "at_the_end": {"neighbours": {"W": {"count": 11, "shortest_Å": 2.68, "mean_Å": 2.84}}, "charge_e": -1.12, "volume_Å³": 19.1, "moment_μB": 0.0}, "jump_Å": 2.17, "neighbours_left_behind": 4, "other_atoms_that_moved_over_1_Å": ["Si 3.3", "W 2.0", "W 1.9", "N 1.3", "W 1.1"], "band": [[0.0, 0.0], [0.2, 1.64], [0.2, 2.1], [1.5, 2.41], [1.7, 2.57], [1.9, 1.63], [2.3, 0.48], [2.1, 0.73], [2.0, 0.85], [2.2, 0.59], [2.2, 1.05]], "band's_warnings": ["neb_end_point"], "other_bands'_tops_eV": ["3.40 (unfinished)", "3.47 (unfinished)", "3.93 (unfinished)"], "moved_with_spin": false, "rise_in_the_cell's_pressure_from_start_to_top_GPa": -0.02}}], "run_times": ["a search for paths on the learned potential PET-MAD-S 1.6 (111 atoms): 6,323 s on 16 vCPUs (AMD EPYC).", "r²SCAN relaxations and elastic bands in our DFT code, for a guest in a void, 22 runs (111 atoms): 35 to 194 s each on one H100.", "searches for saddles and their ends with a learned potential, and not DFT, 11 runs (111 atoms): 44 to 100 s each on one shared H100.", "searches for lower electronic states, and single points in r²SCAN, PBEsol and RPBE, in our DFT code, 6 runs (111 atoms): 78 to 89 s each on one H100.", "a search for paths on the learned potential PET-MAD-S 1.6, 5 runs (111 atoms): 1,753 to 3,223 s each on 4 vCPUs (AMD EPYC, AMD EPYC 9755, Intel Xeon).", "r²SCAN relaxation of an element's crystal in our DFT code (1 atoms): 7 s on 8 vCPUs (AMD EPYC).", "PBEsol relaxation of an element's crystal in our DFT code (1 atoms): 7 s on 8 vCPUs (AMD EPYC).", "RPBE relaxation of an element's crystal in our DFT code (1 atoms): 7 s on 8 vCPUs (AMD EPYC).", "searches for lower electronic states, and single points in r²SCAN, PBEsol and RPBE, in our DFT code, 3 runs (110 atoms): 29 to 40 s each on one H200."]}